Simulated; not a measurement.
{"formula": "Ba2Au2Al6Ge3", "space_group": "I4mm", "property": "electric field gradients and quadrupole couplings", "method": {"name": "r²SCAN", "program": "dft", "known_error": "These runs use's own PAW data, which differ from the ground state's."}, "notes": ["The gradients are for atoms at rest. Vzz is the tensor's principal value of largest size. A coupling is the size of eQVzz/h, for the isotope's tabulated quadrupole moment Q (Stone, IAEA, INDC(NDS)-0833, 2021). A site's number counts its element's sites in the structure's order.", "Spin–orbit coupling is left out, which can move the gradients at and beside Au. In our tests it moved some heavy elements' by next to nothing, and Bi's in Bi₂Se₃ by over half."], "caution": "Some of these results are doubtful; see the notes after them.", "structure": {"cell": {"a": 4.325, "c": 30.632}, "sites": [["Ba", "2a", 0, 0, 0], ["Ba", "2a", 0, 0, 0.2949], ["Au", "2a", 0, 0, 0.1438], ["Au", "2a", 0, 0, 0.5497], ["Al", "4b", 0, 0.5, 0.0958], ["Al", "4b", 0, 0.5, 0.1903], ["Al", "4b", 0, 0.5, 0.4067], ["Ge", "2a", 0, 0, 0.456], ["Ge", "2a", 0, 0, 0.7398], ["Ge", "2a", 0, 0, 0.8603]], "relaxed_in": "r²SCAN", "starting_structure": "a calculated one, made by putting other elements into a structure from the Materials Project or the Crystallography Open Database and relaxing it with the learned potential PET-OMat"}, "values": {"sites": {"Ba1": {"Vzz_1e21_V_per_m2": 7.06, "asymmetry": 0.0, "isotope": "137Ba", "quadrupole_coupling_size_MHz": 40.3, "highest_NQR_line_MHz": 20.1}, "Ba2": {"Vzz_1e21_V_per_m2": 1.16, "asymmetry": 0.0, "isotope": "137Ba", "quadrupole_coupling_size_MHz": 6.63, "highest_NQR_line_MHz": 3.31}, "Au1": {"Vzz_1e21_V_per_m2": 13.3, "asymmetry": 0.0, "Vzz_axis": "along c", "isotope": "197Au", "quadrupole_coupling_size_MHz": 175, "highest_NQR_line_MHz": 87.7}, "Au2": {"Vzz_1e21_V_per_m2": 10.3, "asymmetry": 0.0, "Vzz_axis": "along c (towards a neighbouring Ge)", "isotope": "197Au", "quadrupole_coupling_size_MHz": 136, "highest_NQR_line_MHz": 68.0}, "Al1": {"Vzz_1e21_V_per_m2": 1.28, "asymmetry": 0.14, "isotope": "27Al", "quadrupole_coupling_size_MHz": 4.54, "highest_NQR_line_MHz": 1.36}, "Al2": {"Vzz_1e21_V_per_m2": 1.35, "asymmetry": 0.8, "isotope": "27Al", "quadrupole_coupling_size_MHz": 4.78, "highest_NQR_line_MHz": 1.31}, "Al3": {"Vzz_1e21_V_per_m2": 0.82, "asymmetry": 0.32, "isotope": "27Al", "quadrupole_coupling_size_MHz": 2.9, "highest_NQR_line_MHz": 0.853}, "Ge1": {"Vzz_1e21_V_per_m2": 2.71, "asymmetry": 0.0, "isotope": "73Ge", "quadrupole_coupling_size_MHz": 12.9, "highest_NQR_line_MHz": 2.14}, "Ge2": {"Vzz_1e21_V_per_m2": -1.83, "asymmetry": 0.0, "isotope": "73Ge", "quadrupole_coupling_size_MHz": 8.68, "highest_NQR_line_MHz": 1.45}, "Ge3": {"Vzz_1e21_V_per_m2": null}}}, "ground_state": {"method": "r²SCAN", "program": "dft", "energy_above_hull_meV_per_atom": 15, "magnetic_order": "none"}, "notes_on_the_results": {"notes": ["In 10²¹ V/m², Vzz comes out as +0.1 (asymmetry 0.00) at Ge3. That isn't given as a value, since it changes much with the k-points.", "By Löwdin's projections in the DFT code, Au1's d orbitals hold 9.48 electrons, and dxy + dx²−y² − (dxz + dyz)/2 − dz² is −0.03, with z along the axis of Vzz; Au2's d orbitals hold 9.58 electrons, and dxy + dx²−y² − (dxz + dyz)/2 − dz² is −0.02, with z along the axis of Vzz. These counts move charge from anions to cations, so they compare only between sites with like neighbours, and to about 0.03 electron. A positive imbalance makes Vzz more positive, but uneven p orbitals, which aren't counted, often outweigh it.", "The gradient at Au1 and Au2 is less sure than the known error says. Those of linear gold(I) were 11 to 38% too small, and those of square-planar gold(III) up to 1.9 mm/s off, most of all where the measured one is near zero.", "At Ba1, Ba2, Al1, Al2, Al3, Ge1 and Ge2, a coarser mesh of k-points may change the gradient by up to a quarter, or by 0.04 × 10²¹ V/m² where it is small.", "Where the asymmetry is near 1, Vzz's sign and axis say little."]}, "run_times": {"this_property": ["r²SCAN single point with electric field gradients (13 atoms, 675 k-points): 67 s on 4 vCPUs (Intel Xeon).", "r²SCAN single point with electric field gradients on a coarser k-mesh as a check (13 atoms, 324 k-points): 68 s on 4 vCPUs (Intel Xeon).", "r²SCAN single point (13 atoms, 324 k-points): 49 s on 4 vCPUs (AMD EPYC).", "Together these used 12 vCPU-minutes."]}}